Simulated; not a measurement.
{"formula": "Rb3Sb2Br9", "space_group": "P-3m1", "property": "the gap and the moments in a hybrid functional", "method": {"name": "a hybrid functional, starting from the crystal as relaxed in r²SCAN+rVV10", "program": "dft", "settings": {"hybrid": "r2SCANh"}, "run_in": "r²SCANh", "as_run": ["The DFT code calculated the crystal as relaxed in r²SCAN+rVV10, with no atom moved, in r²SCANh, which has 10% exact exchange at every range, with the rest of exchange and correlation from r²SCAN."], "in_general": "Bands and any moments are made self-consistent in the hybrid from the ground state's magnetic order, with atoms held and without spin–orbit coupling. The less a crystal screens, the more exact exchange it needs. In our tests against 125 nonmagnetic solids' measured gaps, HSE06 was mostly nearer where PBE0 gave under 5 eV, which averaged 0.5 too wide. PBE0 was nearer above. Beyond 6.5 eV both fell short. The DFT code gives the levels and the moments, and our own scripts find the band edges among them."}, "notes": ["The DFT code calculated the crystal as relaxed in r²SCAN+rVV10, with no atom moved, in r²SCANh, which has 10% exact exchange at every range, with the rest of exchange and correlation from r²SCAN."], "values": {"band_gap_by_r²SCANh_in_eV": 2.42}, "structure": {"cell": {"a": 7.736, "c": 9.597}, "sites": [["Rb", "1a", 0, 0, 0], ["Rb", "2d", "1/3", "2/3", 0.3329], ["Sb", "2d", "1/3", "2/3", 0.8072], ["Br", "3e", 0.5, 0, 0], ["Br", "6i", 0.1658, 0.8342, 0.6582]], "relaxed_in": "r²SCAN+rVV10", "starting_structure": "a calculated one from the Materials Project"}, "notes_on_the_results": {"notes": ["Band gap (r²SCANh): 2.42 eV, direct, at Γ. r²SCAN+rVV10's own gap is 1.97 eV, and direct."]}, "run_times": {"this_calculation": ["r²SCANh single point with band energies (14 atoms, 18 k-points, bands at 2 k-points): 13 s on 16 vCPUs (AMD EPYC)."]}}